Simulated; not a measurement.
{"formula": "Mo2Mn5SiB2", "space_group": "P4/mbm", "property": "plasma frequency and Fermi velocity", "method": {"name": "r²SCAN", "program": "The DFT code and BoltzTraP2 26.3.1", "known_error": "In our tests on 28 metals, its plasma frequencies missed the measured ones by 13% in the median and were mostly too high, most of all in the magnets Fe and FeSn, at 1.7 and 2.6 times the measured."}, "notes": ["BoltzTraP2 interpolated the bands from 1044 irreducible k-points. The sums over the Fermi surface are at 300 K, without spin–orbit coupling. The plasma frequency is Drude's, unscreened. All electrons are taken to have one mean free path λ, which isn't calculated. Correlations that make electrons heavier are left out.", "These are the figures of the magnetic order that is given, and can change much with that order.", "The remaining notes are on the crystal's structure and ground state.", "r²SCAN can give a metal moments that are too large, or that the real one lacks, and can choose the wrong order."], "caution": "The crystal's structure or ground state is in some doubt; see the notes after the results.", "structure": {"cell": {"a": 8.475, "c": 3.142}, "sites": [["Mo", "4g", 0.1716, 0.6716, 0], ["Mn", "2c", 0, 0.5, 0.5], ["Mn", "8j", 0.0641, 0.2154, 0.5], ["Si", "2a", 0, 0, 0], ["B", "4g", 0.3787, 0.8787, 0]], "relaxed_in": "r²SCAN", "starting_structure": "a calculated one from the Alexandria database"}, "values": {"plasma_frequency_eV": 2.46, "rms_fermi_velocity_1e5_m_per_s": 1.96, "resistivity_times_mean_free_path_1e-16_ohm_m2": 17.4, "lowest_plasma_frequency_eV": 2.2, "highest_plasma_frequency_eV": 2.91, "resistivity_times_mean_free_path_along_best_axis_1e-16_ohm_m2": 12.4, "resistivity_times_mean_free_path_along_worst_axis_1e-16_ohm_m2": 21.9}, "ground_state": {"method": "r²SCAN", "program": "dft", "energy_above_hull_meV_per_atom": 177, "magnetic_order": "antiferromagnetic", "kind_of_order_is_decided_in_this_method": false}, "notes_on_the_results": {"notes": ["The plasma frequency is 2.20 eV in the ab plane and 2.91 along c, with a root mean square of 2.46. On their own k-mesh, these sums have 0.68 states per eV and atom at the Fermi level.", "The resistivity times λ is 21.9 × 10⁻¹⁶ Ω m² in the ab plane and 12.4 along c, with a harmonic mean of 17.4.", "The remaining notes are on the crystal's structure and ground state.", "The magnetic order is undecided, since the lowest states are too close to rank with confidence."]}, "run_times": {"this_property": ["r²SCAN single point with band energies, 9 runs (20 atoms, 400 k-points, spin-polarised): from 37 s (bands at 65 k-points) to 2.7 min (bands at 320 k-points) on 16 vCPUs, summing to 13 min.", "BoltzTraP2, band interpolation and Boltzmann transport, 4 runs (20 atoms): from 5 s (20 bands, 410 irreducible k-points) to 11 s (20 bands, 1,044 irreducible k-points) on 4 vCPUs (AMD EPYC), summing to 28 s.", "Together these used 3.6 vCPU-hours."]}}